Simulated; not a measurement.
{"formula": "C3H5N5O3Zn", "space_group": "Cc", "property": "Raman spectrum", "method": {"name": "harmonic modes at Γ, from force constants by displacements in r²SCAN+rVV10, and Born charges and Raman tensors by perturbation theory in r²SCAN, with Placzek's formula for a powder's areas at 532 nm and 300 K, off resonance", "program": "The DFT code, with our own scripts for the modes, their symmetries and their areas", "known_error": "In our tests on 40 insulators, half of 110 measured Raman lines were met within 1.4%, and nine in ten within 7%; the line of largest area was the one that is measured strongest in 8 of 10 crystals (whose spectra we took from memory), and no efficiency was set against a measured one."}, "notes": ["Strongest means of largest area. Widths aren't calculated, and a narrow line may stand taller.", "Only a few kinds of bond are examined in naming a mode's motion, so it may also stretch others.", "Stability away from Γ wasn't calculated.", "The remaining notes are on the crystal's structure and ground state.", "The gap in r²SCAN+rVV10 is typically 20 to 30% too narrow, by our tests."], "caution": "Some of these results are doubtful; see the notes after them.", "structure": {"cell": {"a": 9.452, "b": 9.374, "c": 7.844, "beta": 113.2}, "sites": [["Zn", "4a", 0.0001, 0.0876, -0.0004], ["C", "4a", 0.0308, 0.3573, 0.8279], ["C", "4a", 0.2758, 0.2197, 0.2597], ["C", "4a", 0.3125, 0.0143, 0.6742], ["O", "4a", 0.1713, 0.3396, 0.89], ["O", "4a", 0.1874, 0.3143, 0.2716], ["O", "4a", 0.2642, 0.1327, 0.6071], ["N", "4a", 0.2169, 0.0934, 0.175], ["N", "4a", 0.3651, 0.4183, 0.6506], ["N", "4a", 0.4309, 0.2451, 0.3338], ["N", "4a", 0.4461, 0.4035, 0.8494], ["N", "4a", 0.4678, 0.0137, 0.2503], ["H", "4a", 0.0417, 0.4348, 0.2476], ["H", "4a", 0.0444, 0.1535, 0.3749], ["H", "4a", 0.2961, 0.3303, 0.6046], ["H", "4a", 0.2962, 0.4936, 0.125], ["H", "4a", 0.3753, 0.347, 0.8951]], "relaxed_in": "r²SCAN+rVV10", "starting_structure": "a measured one from the Crystallography Open Database"}, "values": {"lines_allowed_by_symmetry": 99, "strongest_line_cm-1": 719, "strongest_line_percent_of_area": 11, "strongest_line_efficiency_1e-9_per_cm_per_sr": 55, "total_efficiency_1e-9_per_cm_per_sr": 490, "lines": [{"frequency_cm-1": 31, "symmetry": "A″", "area_percent_of_strongest": null, "kinetic_energy_and_motion": "O 70%; turns C₃HO₃N₃ groups"}, {"frequency_cm-1": 61, "symmetry": "A′", "area_percent_of_strongest": 78, "kinetic_energy_and_motion": "O 35%, N 31%, C 18%"}, {"frequency_cm-1": 82, "symmetry": "A″", "area_percent_of_strongest": 10, "kinetic_energy_and_motion": "Zn 33%, O 28%, N 23%"}, {"frequency_cm-1": 88, "symmetry": "A′", "area_percent_of_strongest": 9, "kinetic_energy_and_motion": "Zn 42%, N 29%, O 17%"}, {"frequency_cm-1": 105, "symmetry": "A″", "area_percent_of_strongest": 9, "kinetic_energy_and_motion": "N 44%, O 24%, C 18%"}, {"frequency_cm-1": 114, "symmetry": "A′", "area_percent_of_strongest": 23, "kinetic_energy_and_motion": "O 57%, N 23%; turns C₃HO₃N₃ groups"}, {"frequency_cm-1": 130, "symmetry": "A″", "area_percent_of_strongest": 15, "kinetic_energy_and_motion": "O 37%, N 37%"}, {"frequency_cm-1": 130, "symmetry": "A′", "area_percent_of_strongest": 29, "kinetic_energy_and_motion": "O 59%, N 19%; turns C₃HO₃N₃ groups"}, {"frequency_cm-1": 136, "symmetry": "A″", "area_percent_of_strongest": 24, "kinetic_energy_and_motion": "O 55%, Zn 19%; turns C₃HO₃N₃ groups"}, {"frequency_cm-1": 141, "symmetry": "A′", "area_percent_of_strongest": 7, "kinetic_energy_and_motion": "N 45%, O 38%"}, {"frequency_cm-1": 151, "symmetry": "A″", "area_percent_of_strongest": 6, "kinetic_energy_and_motion": "Zn 50%, O 23%, N 17%"}, {"frequency_cm-1": 165, "symmetry": "A″", "area_percent_of_strongest": 1, "kinetic_energy_and_motion": "N 56%, O 19%"}, {"frequency_cm-1": 177, "symmetry": "A′", "area_percent_of_strongest": 13, "kinetic_energy_and_motion": "N 36%, O 26%, Zn 24%"}, {"frequency_cm-1": 182, "symmetry": "A′", "area_percent_of_strongest": 16, "kinetic_energy_and_motion": "O 31%, N 28%, Zn 28%"}, {"frequency_cm-1": 188, "symmetry": "A″", "area_percent_of_strongest": 5, "kinetic_energy_and_motion": "N 44%, O 33%"}, {"frequency_cm-1": 192, "symmetry": "A′", "area_percent_of_strongest": 16, "kinetic_energy_and_motion": "O 54%, N 18%, Zn 17%"}, {"frequency_cm-1": 206, "symmetry": "A″", "area_percent_of_strongest": "<1", "kinetic_energy_and_motion": "Zn 53%, N 22%, O 15%"}, {"frequency_cm-1": 219, "symmetry": "A″", "area_percent_of_strongest": "<1", "kinetic_energy_and_motion": "O 54%, N 19%"}, {"frequency_cm-1": 220, "symmetry": "A′", "area_percent_of_strongest": 2, "kinetic_energy_and_motion": "N 33%, O 33%, Zn 23%"}, {"frequency_cm-1": 238, "symmetry": "A″", "area_percent_of_strongest": "<1", "kinetic_energy_and_motion": "N 48%, O 44%; bends C₃HO₃N₃ groups"}, {"frequency_cm-1": 240, "symmetry": "A′", "area_percent_of_strongest": 6, "kinetic_energy_and_motion": "N 49%, O 25%"}, {"frequency_cm-1": 255, "symmetry": "A′", "area_percent_of_strongest": 5, "kinetic_energy_and_motion": "N 48%, O 19%"}, {"frequency_cm-1": 255, "symmetry": "A″", "area_percent_of_strongest": 5, "kinetic_energy_and_motion": "N 72%"}, {"frequency_cm-1": 272, "symmetry": "A′", "area_percent_of_strongest": 12, "kinetic_energy_and_motion": "N 85%; bends C₃HO₃N₃ groups"}, {"frequency_cm-1": 287, "symmetry": "A′", "area_percent_of_strongest": 3, "kinetic_energy_and_motion": "N 64%, H 17%"}, {"frequency_cm-1": 288, "symmetry": "A″", "area_percent_of_strongest": 2, "kinetic_energy_and_motion": "N 77%, H 19%; shifts N₂H₄ groups"}, {"frequency_cm-1": 302, "symmetry": "A″", "area_percent_of_strongest": 3, "kinetic_energy_and_motion": "N 51%, Zn 29%"}, {"frequency_cm-1": 399, "symmetry": "A″", "area_percent_of_strongest": "<1", "kinetic_energy_and_motion": "N 67%, H 22%; stretches Zn–N"}, {"frequency_cm-1": 404, "symmetry": "A′", "area_percent_of_strongest": 5, "kinetic_energy_and_motion": "N 64%, H 21%; turns N₂H₄ groups"}, {"frequency_cm-1": 409, "symmetry": "A′", "area_percent_of_strongest": 4, "kinetic_energy_and_motion": "N 63%, H 20%; stretches Zn–N"}, {"frequency_cm-1": 417, "symmetry": "A″", "area_percent_of_strongest": 3, "kinetic_energy_and_motion": "N 56%, O 18%, H 17%; stretches Zn–N"}, {"frequency_cm-1": 421, "symmetry": "A′", "area_percent_of_strongest": 6, "kinetic_energy_and_motion": "O 77%; bends C₃HO₃N₃ groups"}, {"frequency_cm-1": 422, "symmetry": "A″", "area_percent_of_strongest": 3, "kinetic_energy_and_motion": "O 66%, N 22%; bends C₃HO₃N₃ groups"}, {"frequency_cm-1": 452, "symmetry": "A″", "area_percent_of_strongest": "<1", "kinetic_energy_and_motion": "O 74%; bends C₃HO₃N₃ groups"}, {"frequency_cm-1": 457, "symmetry": "A′", "area_percent_of_strongest": 5, "kinetic_energy_and_motion": "O 71%; bends C₃HO₃N₃ groups"}, {"frequency_cm-1": 605, "symmetry": "A′", "area_percent_of_strongest": 8, "kinetic_energy_and_motion": "N 46%, C 27%, O 23%; bends C₃HO₃N₃ groups"}, {"frequency_cm-1": 607, "symmetry": "A″", "area_percent_of_strongest": 6, "kinetic_energy_and_motion": "N 46%, C 27%, O 23%; bends C₃HO₃N₃ groups"}, {"frequency_cm-1": 619, "symmetry": "A″", "area_percent_of_strongest": "<1", "kinetic_energy_and_motion": "H 38%, N 33%, C 16%"}, {"frequency_cm-1": 627, "symmetry": "A′", "area_percent_of_strongest": 5, "kinetic_energy_and_motion": "N 41%, C 25%, O 19%; bends C₃HO₃N₃ groups"}, {"frequency_cm-1": 634, "symmetry": "A″", "area_percent_of_strongest": 1, "kinetic_energy_and_motion": "H 42%, N 33%"}, {"frequency_cm-1": 664, "symmetry": "A′", "area_percent_of_strongest": 4, "kinetic_energy_and_motion": "H 73%, N 22%; turns N₂H₄ groups"}, {"frequency_cm-1": 691, "symmetry": "A′", "area_percent_of_strongest": 6, "kinetic_energy_and_motion": "H 80%, N 16%; bends N₂H₄ groups"}, {"frequency_cm-1": 718, "symmetry": "A″", "area_percent_of_strongest": 9, "kinetic_energy_and_motion": "O 64%, C 27%"}, {"frequency_cm-1": 719, "symmetry": "A′", "area_percent_of_strongest": 100, "kinetic_energy_and_motion": "O 68%, C 28%"}, {"frequency_cm-1": 725, "symmetry": "A″", "area_percent_of_strongest": "<1", "kinetic_energy_and_motion": "C 38%, N 32%, O 25%; bends C₃HO₃N₃ groups"}, {"frequency_cm-1": 728, "symmetry": "A′", "area_percent_of_strongest": 2, "kinetic_energy_and_motion": "C 39%, N 32%, O 26%; bends C₃HO₃N₃ groups"}, {"frequency_cm-1": 732, "symmetry": "A″", "area_percent_of_strongest": 1, "kinetic_energy_and_motion": "H 78%; bends N₂H₄ groups"}, {"frequency_cm-1": 762, "symmetry": "A″", "area_percent_of_strongest": "<1", "kinetic_energy_and_motion": "C 79%; bends C₃HO₃N₃ groups"}, {"frequency_cm-1": 766, "symmetry": "A′", "area_percent_of_strongest": "<1", "kinetic_energy_and_motion": "C 79%; bends C₃HO₃N₃ groups"}, {"frequency_cm-1": 770, "symmetry": "A′", "area_percent_of_strongest": "<1", "kinetic_energy_and_motion": "C 82%; bends C₃HO₃N₃ groups"}, {"frequency_cm-1": 772, "symmetry": "A″", "area_percent_of_strongest": "<1", "kinetic_energy_and_motion": "C 82%; bends C₃HO₃N₃ groups"}, {"frequency_cm-1": 784, "symmetry": "A′", "area_percent_of_strongest": "<1", "kinetic_energy_and_motion": "C 58%, N 28%; bends C₃HO₃N₃ groups"}, {"frequency_cm-1": 796, "symmetry": "A″", "area_percent_of_strongest": "<1", "kinetic_energy_and_motion": "C 65%, N 29%; bends C₃HO₃N₃ groups"}, {"frequency_cm-1": 838, "symmetry": "A′", "area_percent_of_strongest": "<1", "kinetic_energy_and_motion": "H 78%; bends C₃HO₃N₃ groups"}, {"frequency_cm-1": 851, "symmetry": "A″", "area_percent_of_strongest": "<1", "kinetic_energy_and_motion": "H 85%; bends C₃HO₃N₃ groups"}, {"frequency_cm-1": 1006, "symmetry": "A″", "area_percent_of_strongest": "<1", "kinetic_energy_and_motion": "N 94%; stretches N–N"}, {"frequency_cm-1": 1010, "symmetry": "A′", "area_percent_of_strongest": 24, "kinetic_energy_and_motion": "N 94%; stretches N–N"}, {"frequency_cm-1": 1039, "symmetry": "A′", "area_percent_of_strongest": "<1", "kinetic_energy_and_motion": "N 95%; stretches Zn–N"}, {"frequency_cm-1": 1040, "symmetry": "A″", "area_percent_of_strongest": "<1", "kinetic_energy_and_motion": "N 94%; stretches Zn–N"}, {"frequency_cm-1": 1098, "symmetry": "A″", "area_percent_of_strongest": "<1", "kinetic_energy_and_motion": "N 58%, H 22%; stretches C–N"}, {"frequency_cm-1": 1099, "symmetry": "A′", "area_percent_of_strongest": "<1", "kinetic_energy_and_motion": "N 57%, H 22%; stretches C–N"}, {"frequency_cm-1": 1157, "symmetry": "A′", "area_percent_of_strongest": 2, "kinetic_energy_and_motion": "H 74%, N 21%; bends N₂H₄ groups"}, {"frequency_cm-1": 1161, "symmetry": "A″", "area_percent_of_strongest": "<1", "kinetic_energy_and_motion": "N 69%, O 18%; stretches C–N"}, {"frequency_cm-1": 1162, "symmetry": "A′", "area_percent_of_strongest": 1, "kinetic_energy_and_motion": "N 60%, H 16%, O 16%; stretches C–N"}, {"frequency_cm-1": 1168, "symmetry": "A″", "area_percent_of_strongest": 3, "kinetic_energy_and_motion": "H 89%; bends N₂H₄ groups"}, {"frequency_cm-1": 1234, "symmetry": "A″", "area_percent_of_strongest": 3, "kinetic_energy_and_motion": "H 87%; bends N₂H₄ groups"}, {"frequency_cm-1": 1235, "symmetry": "A′", "area_percent_of_strongest": 10, "kinetic_energy_and_motion": "H 88%; bends N₂H₄ groups"}, {"frequency_cm-1": 1258, "symmetry": "A″", "area_percent_of_strongest": "<1", "kinetic_energy_and_motion": "N 55%, C 42%; stretches C–N antisymmetrically"}, {"frequency_cm-1": 1258, "symmetry": "A′", "area_percent_of_strongest": "<1", "kinetic_energy_and_motion": "N 56%, C 42%; stretches C–N antisymmetrically"}, {"frequency_cm-1": 1352, "symmetry": "A′", "area_percent_of_strongest": 7, "kinetic_energy_and_motion": "H 80%; bends N₂H₄ groups"}, {"frequency_cm-1": 1361, "symmetry": "A″", "area_percent_of_strongest": 3, "kinetic_energy_and_motion": "H 85%; bends N₂H₄ groups"}, {"frequency_cm-1": 1388, "symmetry": "A″", "area_percent_of_strongest": "<1", "kinetic_energy_and_motion": "H 76%, N 18%; bends N₂H₄ groups"}, {"frequency_cm-1": 1389, "symmetry": "A′", "area_percent_of_strongest": "<1", "kinetic_energy_and_motion": "H 78%, N 17%; bends N₂H₄ groups"}, {"frequency_cm-1": 1399, "symmetry": "A′", "area_percent_of_strongest": "<1", "kinetic_energy_and_motion": "C 41%, H 38%"}, {"frequency_cm-1": 1404, "symmetry": "A″", "area_percent_of_strongest": "<1", "kinetic_energy_and_motion": "H 49%, C 28%"}, {"frequency_cm-1": 1444, "symmetry": "A′", "area_percent_of_strongest": 10, "kinetic_energy_and_motion": "N 35%, C 30%, H 22%; stretches C–N"}, {"frequency_cm-1": 1457, "symmetry": "A″", "area_percent_of_strongest": 1, "kinetic_energy_and_motion": "C 41%, N 36%; stretches C–N"}, {"frequency_cm-1": 1474, "symmetry": "A″", "area_percent_of_strongest": 2, "kinetic_energy_and_motion": "C 60%, N 34%; stretches C–N"}, {"frequency_cm-1": 1481, "symmetry": "A′", "area_percent_of_strongest": 1, "kinetic_energy_and_motion": "C 60%, N 34%; stretches C–N"}, {"frequency_cm-1": 1570, "symmetry": "A′", "area_percent_of_strongest": 6, "kinetic_energy_and_motion": "C 63%, O 27%; stretches C–O"}, {"frequency_cm-1": 1582, "symmetry": "A″", "area_percent_of_strongest": 2, "kinetic_energy_and_motion": "C 63%, O 25%; stretches C–O"}, {"frequency_cm-1": 1606, "symmetry": "A′", "area_percent_of_strongest": 6, "kinetic_energy_and_motion": "H 68%, C 19%; bends N₂H₄ groups"}, {"frequency_cm-1": 1617, "symmetry": "A″", "area_percent_of_strongest": 2, "kinetic_energy_and_motion": "H 65%, C 21%; bends N₂H₄ groups"}, {"frequency_cm-1": 1638, "symmetry": "A′", "area_percent_of_strongest": 5, "kinetic_energy_and_motion": "H 95%; bends N₂H₄ groups"}, {"frequency_cm-1": 1640, "symmetry": "A″", "area_percent_of_strongest": 3, "kinetic_energy_and_motion": "H 89%; bends N₂H₄ groups"}, {"frequency_cm-1": 1685, "symmetry": "A″", "area_percent_of_strongest": 4, "kinetic_energy_and_motion": "C 42%, H 36%"}, {"frequency_cm-1": 1686, "symmetry": "A′", "area_percent_of_strongest": 14, "kinetic_energy_and_motion": "C 46%, H 32%, O 16%; stretches C–O"}, {"frequency_cm-1": 1706, "symmetry": "A′", "area_percent_of_strongest": 42, "kinetic_energy_and_motion": "C 67%, O 26%; stretches C–O"}, {"frequency_cm-1": 1719, "symmetry": "A″", "area_percent_of_strongest": 8, "kinetic_energy_and_motion": "C 66%, O 26%; stretches C–O"}, {"frequency_cm-1": 3318, "symmetry": "A″", "area_percent_of_strongest": 31, "kinetic_energy_and_motion": "H 92%; stretches N–H"}, {"frequency_cm-1": 3318, "symmetry": "A′", "area_percent_of_strongest": 50, "kinetic_energy_and_motion": "H 92%; stretches N–H"}, {"frequency_cm-1": 3354, "symmetry": "A′", "area_percent_of_strongest": 23, "kinetic_energy_and_motion": "H 95%; stretches N–H symmetrically"}, {"frequency_cm-1": 3357, "symmetry": "A″", "area_percent_of_strongest": 3, "kinetic_energy_and_motion": "H 95%; stretches N–H symmetrically"}, {"frequency_cm-1": 3373, "symmetry": "A″", "area_percent_of_strongest": 6, "kinetic_energy_and_motion": "H 96%; stretches N–H symmetrically"}, {"frequency_cm-1": 3377, "symmetry": "A′", "area_percent_of_strongest": 90, "kinetic_energy_and_motion": "H 95%; stretches N–H symmetrically"}, {"frequency_cm-1": 3440, "symmetry": "A′", "area_percent_of_strongest": 13, "kinetic_energy_and_motion": "H 92%; stretches N–H antisymmetrically"}, {"frequency_cm-1": 3444, "symmetry": "A″", "area_percent_of_strongest": 11, "kinetic_energy_and_motion": "H 92%; stretches N–H antisymmetrically"}, {"frequency_cm-1": 3449, "symmetry": "A″", "area_percent_of_strongest": 15, "kinetic_energy_and_motion": "H 91%; stretches N–H antisymmetrically"}, {"frequency_cm-1": 3451, "symmetry": "A′", "area_percent_of_strongest": 5, "kinetic_energy_and_motion": "H 92%; stretches N–H antisymmetrically"}], "optical_modes_by_where_symmetry_allows_them": {"Raman and infrared": "49A′ + 50A″"}, "mean_electronic_permittivity": 2.79}, "ground_state": {"method": "r²SCAN+rVV10", "program": "dft", "energy_above_hull_meV_per_atom": 60, "magnetic_order": "none"}, "notes_on_the_results": {"notes": ["Its lines under 50 cm⁻¹ aren't counted among the strongest, in the shares or in the efficiencies. They lie close to the laser's own line, and their areas go nearly as the inverse square of an unsure frequency. As calculated, and in percent of the strongest line above 50 cm⁻¹, the area is 554 at 31 cm⁻¹.", "The line at 3377 cm⁻¹ is 90% as strong as the strongest, so a small error could make them change places.", "In the vibration at 719 cm⁻¹, with the largest move of an atom taken as 0.1 Å, the first-order changes of length include +0.02 to +0.03 Å for C–O (1.23 to 1.25 Å long), +0.04 Å for C–N (1.36 to 1.38 Å long) and −0.02 to +0.01 Å for Zn–N (1.97 to 2.06 Å long, and changing most at 1.97).", "For the three strongest lines above 50 cm⁻¹, the sites with at least 15% of the kinetic energy are: O2 (27%), O1 (22%) and O3 (19%) in the A′ line at 719 cm⁻¹; H5 (56%) and H2 (22%) in the A′ line at 3377 cm⁻¹; O1 (22%) and N5 (19%) in the A′ line at 61 cm⁻¹. An element's sites are numbered in the structure's order.", "Polar modes are given at their transverse frequencies, with only the Raman area that is scattered within about 15 cm⁻¹ of those. Their longitudinal and oblique waves scatter at other frequencies, up to 3462 cm⁻¹, and are left out of the lines, the total and the shares."]}, "run_times": {"this_property": ["r²SCAN+rVV10 finite-difference Γ-point phonons with their ground state (34 atoms, 36 k-points): 6.0 min on 16 vCPUs (AMD EPYC).", "r²SCAN DFPT permittivity and Born charges with their ground state (34 atoms, 36 k-points, further k-points of its own for the field's response): 34 s on 4 vCPUs (Intel Xeon 6975P-C).", "r²SCAN DFPT Raman tensors and χ⁽²⁾ with their ground state (34 atoms, 18 k-points, 3×3×3 k-mesh for the density and further k-points of its own for the field's response): 53 s on 16 vCPUs (Intel Xeon).", "Together these used 1.9 vCPU-hours."]}}